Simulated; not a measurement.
{"formula": "Ti3Si4", "space_group": "Cmcm", "property": "plasma frequency and Fermi velocity", "method": {"name": "r²SCAN", "program": "The DFT code and BoltzTraP2 26.3.1", "known_error": "In our tests on 28 metals, its plasma frequencies missed the measured ones by 13% in the median and were mostly too high, most of all in the magnets Fe and FeSn, at 1.7 and 2.6 times the measured."}, "notes": ["BoltzTraP2 interpolated the bands from 1292 irreducible k-points. The sums over the Fermi surface are at 300 K, without spin–orbit coupling. The plasma frequency is Drude's, unscreened. All electrons are taken to have one mean free path λ, which isn't calculated. Correlations that make electrons heavier are left out."], "values": {"plasma_frequency_eV": 2.82, "rms_fermi_velocity_1e5_m_per_s": 2.97, "resistivity_times_mean_free_path_1e-16_ohm_m2": 20.6, "lowest_plasma_frequency_eV": 2.08, "highest_plasma_frequency_eV": 3.48, "resistivity_times_mean_free_path_along_best_axis_1e-16_ohm_m2": 14.2, "resistivity_times_mean_free_path_along_worst_axis_1e-16_ohm_m2": 32.4}, "structure": {"cell": {"a": 3.497, "b": 9.249, "c": 12.663}, "sites": [["Ti", "4c", 0, 0.0531, 0.25], ["Ti", "8f", 0, 0.33, 0.0966], ["Si", "4a", 0, 0, 0], ["Si", "4c", 0, 0.779, 0.25], ["Si", "8f", 0, 0.3827, 0.6071]], "relaxed_in": "r²SCAN", "starting_structure": "a calculated one from the Alexandria database"}, "ground_state": {"method": "r²SCAN", "program": "dft", "energy_above_hull_meV_per_atom": 105, "magnetic_order": "none"}, "notes_on_the_results": {"notes": ["The plasma frequency is 3.48 eV along c, 2.73 along a and 2.08 along b, with a root mean square of 2.82. On their own k-mesh, these sums have 0.51 states per eV and atom at the Fermi level.", "The resistivity times λ is 14.2 × 10⁻¹⁶ Ω m² along c, 22.7 along a and 32.4 along b, with a harmonic mean of 20.6."]}, "run_times": {"this_property": ["r²SCAN single point with band energies, 7 runs (14 atoms, 288 k-points): from 11 s (bands at 96 k-points) to 38 s (bands at 1,292 k-points) on 16 vCPUs (AMD EPYC), summing to 2.4 min.", "BoltzTraP2, band interpolation and Boltzmann transport, 4 runs (14 atoms, 9 bands): from 4 s (96 irreducible k-points) to 14 s (1,292 irreducible k-points) on 4 vCPUs (AMD EPYC), summing to 28 s.", "Together these used 40 vCPU-minutes."]}}